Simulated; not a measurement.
{"formula": "Ba2MgO2Cl2", "space_group": "I4/mmm", "property": "band gap", "method": {"name": "HSE06, without phonons or spin–orbit coupling, but for the values that name the coupling", "program": "dft", "known_error": "In our tests on crystals other than halides to which it gave 4 to 6 eV, HSE06 missed 14 measured band gaps by 0.4 eV on average, nearly always too narrow, and 28 edges of absorption by as much, either way."}, "notes": ["Coordinates of k are in the reciprocal axes of the conventional cell."], "structure": {"cell": {"a": 4.239, "c": 15.884}, "sites": [["Ba", "4e", 0, 0, 0.3907], ["Mg", "2a", 0, 0, 0], ["O", "4c", 0, 0.5, 0], ["Cl", "4e", 0, 0, 0.1773]], "relaxed_in": "r²SCAN", "starting_structure": "a calculated one from the Alexandria database"}, "values": {"band_gap_eV": 4.78, "gap_type": "indirect", "valence_top_at": "zone-boundary point k = (0.5, 0.5, 0)", "conduction_bottom_at": "zone-boundary point k = (0, 0, 1)", "least_direct_gap_eV": 4.97, "least_direct_gap_at": "zone-boundary point k = (0, 0, 1)", "band_gap_with_spin_orbit_eV": 4.78}, "ground_state": {"method": "r²SCAN", "program": "dft", "energy_above_hull_meV_per_atom": 52, "band_gap_eV": 3.81, "magnetic_order": "none"}, "notes_on_the_results": {"notes": ["Spin–orbit coupling doesn't change the gap in r²SCAN on this structure, and so is taken not to change HSE06's."]}, "run_times": {"this_property": ["HSE06 single point with band energies (7 atoms, 75 k-points, bands at 3 k-points): 13 s on 16 vCPUs (Intel Xeon).", "r²SCAN+SOC single point with band energies (7 atoms, 64 k-points, with a search for the band edges over many further k-points): 9 s on 16 vCPUs (Intel Xeon).", "Together these used 5.9 vCPU-minutes.", "Of these, the runs added for a study of the band edges with spin–orbit coupling (methods run: r²SCAN+SOC) used 2.4 vCPU-minutes.", "A calculation may also rest on runs that weren't added for it."]}}